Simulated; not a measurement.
{"formula": "SrZn2Ge2", "space_group": "C2/m", "property": "Bader charges", "method": {"name": "r²SCAN, with Bader's analysis of the density", "program": "our DFT code", "known_error": "In our tests on over 100 crystals, our DFT code's and VASP's mean charges of an element differed by 0.01 e in the median, and by about 0.3 e at most, in perchlorates, where our DFT code's match a calculation with all the electrons."}, "notes": ["A Bader charge is not an oxidation state: in a salt it's usually smaller, and in an alloy it also counts how the atoms share the space.", "Our own script averages the atoms' charges, and gives any maximum of the density on a bond between two like atoms of a non-metal or metalloid to those atoms.", "Electrons between the atoms, as in an electride, count as an atom's unless the density has a maximum there."], "structure": {"cell": {"a": 6.243, "b": 6.169, "c": 6.059, "beta": 119.88}, "sites": [["Sr", "2a", 0, 0, 0], ["Zn", "4h", 0, 0.2232, 0.5], ["Ge", "4i", 0.408, 0, 0.7568]], "relaxed_in": "r²SCAN", "starting_structure": "a calculated one from the Alexandria database"}, "values": {"mean_charges_e": {"Sr": 1.39, "Zn": 0.11, "Ge": -0.8}, "mean_basin_volumes_Å3": {"Sr": 18.9, "Zn": 16.6, "Ge": 24.6}}, "ground_state": {"method": "r²SCAN", "program": "our DFT code", "energy_above_hull_meV_per_atom": 0, "magnetic_order": "none"}, "run_times": {"this_property": ["Our DFT code, r²SCAN single point with Bader charges (5 atoms, 864 k-points): 40 s on 4 vCPUs (Intel Xeon)."]}}